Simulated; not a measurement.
{"property": "migration barrier of a dopant or an impurity", "host": "SnO2", "host_structure": "rutile", "guest": "Ag", "defect": "interstitial Ag", "charge": 2, "unpaired_electrons": 1, "choice_of_charge": "A rough first look in r²SCAN tried the charges +2, +1 and 0, and set aside 0, for which it had no lowest form that held its carriers. This one was taken as the lowest of the rest over part of the gap. It needn't be the stable one at a given Fermi level.", "definition": "The highest point of the lowest path that was found on which the guest can travel without end in at least one direction, counted from the defect's lowest form (a form is a relaxed local minimum), at a fixed charge and spin. As for diffusion in equilibrium, the path needn't pass through that form, though a guest that starts there has to get out of it first. The guest may take a host atom's site while that atom stays beside it (within 3.3 Å for the lowest form, unless the path has a lower one, and about 4.7 Å on the way, or 0.3 Å more in the larger cell). It leaves out the energy to form the defect, and any trapping at others.", "method": "Plane-wave PAW DFT in our DFT code, on the host's r²SCAN lattice, with the supercell fixed and all atoms free. Forms were relaxed from many starts and joined by climbing-image elastic bands, in r²SCAN at 420 eV, in 72 sites with one mean-value k-point. The search then went on from its low forms and hops in 270 sites with one mean-value k-point. In all it took 56 relaxations and 34 bands in r²SCAN. r²SCAN's barrier is from single points on the deciding structures, at 520 eV with 2×2×2 k-points. HSE06's adds to each of those the change from r²SCAN to HSE06 in the 72-site cell, where both relaxed the forms and the bands. HSE06 had no search of its own. The number of unpaired electrons was held, and a path on which it changes could be lower. A charged cell has a uniform background, and no correction, which would nearly cancel in a barrier. There is no zero-point, thermal, spin–orbit or added dispersion term.", "known_errors": "Against measured barriers of interstitials, r²SCAN missed 13 in covalent semiconductors, mostly silicon, by 0.11 eV on average (at worst 0.75 too low); 5 of H, Li and He in TiO₂, SnO₂ and In₂O₃ by 0.42 eV on average (at worst 1.15 too low); and 10 loosely measured ones, most in nitrides, by 0.43 eV on average (at worst 1.15 too low). HSE06 did about as well. None was of a halogen or in HfO₂, ZrO₂ or Al₂O₃, and a measured barrier can include trapping or be along a harder direction. The search can miss a lower form or path. A second one, with other random starts and twice the effort, moved 3 of 97 barriers by over 0.1 eV. VASP, on the same structures, came within 0.02 eV of 18 r²SCAN barriers of closed-shell defects in hosts with a gap, on average, and 0.11 at worst.", "migration_barrier_eV": {"r2SCAN": 0.37, "HSE06": 0.4}, "r2SCAN_barrier_is_for_travel": "along [0 0 1]", "directions": {"about": "These are r²SCAN's as relaxed, and those by extent count from form A. Directions and planes are in the conventional cell, and stand for their equivalents, which together may span more dimensions than one path does. All but the lowest had a lighter search, and so are upper bounds.", "r2SCAN_barriers_by_extent_of_travel_eV": {"along [0 0 1]": 0.37, "in all three dimensions": 1.5}}, "path": {"about": "Structures and energies here are r²SCAN's as relaxed, before the final single points, and energies count from form A. A letter stands for all of a form's copies by symmetry, and a hop may be taken either way. Up to five of the lowest forms are listed, with those on the path. Other atoms than those named may lie well off their sites.", "forms": {"A": {"r2SCAN_energy_eV": 0.0, "is": "Ag between the sites. Nearest to the guest are 2 O at 2.02 Å and 4 O at 2.34 Å."}, "B": {"r2SCAN_energy_eV": 1.05, "is": "Ag between the sites. Nearest to the guest are 3 O at 2.01 to 2.06 Å and 1 O at 2.29 Å."}, "C": {"r2SCAN_energy_eV": 1.12, "is": "Ag between the sites, with a displaced Sn atom 2.8 Å from it. Nearest to the guest are 3 O at 2.00 to 2.07 Å."}}, "hops": [{"hop": 1, "between": ["A", "A"], "largest_moves": "Ag by 1.6 Å", "r2SCAN_energies_along_it_eV": [0.0, 0.14, 0.37, 0.14, 0.0], "is_the_highest": true}], "a_sequence_of_hops_that_repeats": [1], "at_the_highest_saddle": "Nearest to the guest are 4 O at 2.11 Å."}, "r2SCAN_as_relaxed_by_sites_in_the_supercell_eV": {"72": 0.36, "270": 0.37, "72, for the larger cell's form and saddle": 0.36}, "structures": {"about": "The cells are the host's r²SCAN ones. The atoms are those within 4.5 Å of the guest, in Å from it, as r²SCAN relaxed them. The saddle needn't lie beside the lowest form.", "space_group": "P4_2/mnm (136)", "conventional_cell_ang": [[4.76, 0.0, 0.0], [0.0, 4.76, 0.0], [0.0, 0.0, 3.2]], "supercell_ang": [[14.28, 0.0, 0.0], [0.0, 14.28, 0.0], [0.0, 0.0, 16.002]], "lowest_form": ["Ag 0.00 0.00 0.00", "O 1.12 1.68 0.00", "O -1.12 -1.68 0.00", "O -1.49 0.94 -1.53", "O 1.49 -0.94 -1.53", "O 1.49 -0.95 1.53", "O -1.49 0.95 1.53", "Sn 2.69 0.01 0.00", "Sn -2.69 -0.01 0.00", "Sn 0.02 -2.52 1.64", "Sn -0.02 2.52 1.64", "Sn -0.02 2.52 -1.64", "Sn 0.02 -2.52 -1.64", "O 0.93 -3.33 0.00", "O -0.93 3.33 0.00", "O -0.89 -1.45 3.15", "O 0.89 1.45 3.15", "O -0.90 -1.45 -3.16", "O 0.90 1.45 -3.16", "O 3.35 0.93 1.64", "O -3.35 -0.93 1.64", "O -3.35 -0.93 -1.64", "O 3.35 0.93 -1.65", "Sn 2.37 -0.01 3.21", "Sn -2.37 0.01 3.21", "Sn 2.37 -0.01 -3.21", "Sn -2.37 0.01 -3.21", "O 3.93 -1.51 0.00", "O -3.93 1.51 0.00", "O 1.46 3.90 1.61", "O -1.46 -3.90 1.61", "O -1.46 -3.90 -1.61", "O 1.46 3.90 -1.61"], "highest_saddle": ["Ag 0.00 0.00 0.00", "O 1.10 1.64 -0.75", "O -1.10 -1.64 -0.75", "O -1.64 1.10 0.75", "O 1.64 -1.10 0.75", "Sn 2.65 0.02 -0.85", "Sn -0.02 2.65 0.85", "Sn 0.02 -2.65 0.85", "Sn -2.65 -0.02 -0.85", "O 1.44 -0.87 -2.31", "O 0.87 1.44 2.31", "O -1.44 0.87 -2.31", "O -0.87 -1.44 2.31", "Sn 2.41 0.00 2.41", "Sn 0.00 2.41 -2.41", "Sn 0.00 -2.41 -2.41", "Sn -2.41 0.00 2.41", "O 3.34 0.93 0.82", "O -3.34 -0.93 0.82", "O -0.93 3.34 -0.82", "O 0.92 -3.34 -0.82", "O 3.35 0.95 -2.46", "O -0.95 3.35 2.46", "O 0.95 -3.35 2.46", "O -3.35 -0.95 -2.46", "O 1.48 3.94 0.82", "O 3.94 -1.48 -0.82", "O -1.48 -3.94 0.82", "O -3.94 1.48 -0.82", "O 0.91 1.44 -3.98", "O 1.44 -0.91 3.98", "O -1.44 0.91 3.98", "O -0.91 -1.44 -3.98"]}, "warnings_in_any_run_including_those_set_aside": {"cutoff_below_recommended": "The cutoff of 420 eV is below the recommended 500 eV.", "lost_moment": "An atom or the cell lost its initial magnetic moment.", "changed_spin": "The magnetic moment of an atom or the cell changed by 0.1 Bohr magnetons between two SCF runs.", "changed_orbitals": "An atom's p, d or f electrons moved to other orbitals or atoms between two SCF runs.", "neb_electronic_states": "The barrier may be based on energies from two different electronic states.", "neb_end_point": "The last end point is at least 1.256 eV higher than another geometry on the same side of the energy maximum, so the barrier from this end point is underestimated."}, "run_times": ["a first look at one charge, with several r²SCAN relaxations side by side, in our DFT code (73 atoms): 276 s on 16 vCPUs (AMD EPYC).", "a stretch of the search, which is many r²SCAN relaxations and elastic bands, in our DFT code (73 atoms): 4,176 s on 16 vCPUs (AMD EPYC).", "r²SCAN single point, in our DFT code, 2 runs (73 atoms): 16 to 19 s each on 16 vCPUs (AMD EPYC).", "a stretch of the search, which is many r²SCAN relaxations and elastic bands, in our DFT code (271 atoms): 3,249 s on 32 vCPUs (AMD EPYC).", "r²SCAN single point, at the higher cutoff and on the finer mesh, in our DFT code, 2 runs (271 atoms): 790 to 1,039 s each on 16 vCPUs (AMD EPYC).", "relaxations in r²SCAN and then in HSE06, in our DFT code (73 atoms): 203 s on 16 vCPUs (AMD EPYC).", "elastic bands in r²SCAN and then in HSE06, with their ends' relaxations, in our DFT code (73 atoms): 465 s on 16 vCPUs (AMD EPYC).", "HSE06 single point, in our DFT code (73 atoms): 79 s on 16 vCPUs (AMD EPYC)."]}